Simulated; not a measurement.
{"formula": "NaLi5Sn4", "space_group": "R3m", "property": "orbital make-up of the electronic states", "method": {"name": "r²SCAN, with Löwdin's projections of the states", "program": "our DFT code", "known_error": "In our tests on 61 crystals, our DFT code and VASP agreed within 0.05 eV on a centre and 1 point on a share nine times in ten, but another choice of orbitals often changes a share by 10 to 60% of itself, and typically moves a centre by 0.1 eV, or by 0.3 for an early metal's d and 0.7 for a metal's p."}, "notes": ["Our DFT code projects the states on free atoms' orbitals, made orthogonal by Löwdin's method, and our own script averages over energy, so counts and shares are approximate.", "A shell's centre is the mean energy of the middle 80% of its filled states, over all its element's atoms, and its marks are the means around their 10% and 90% points. Its count includes its share of the bonds, so a formally empty shell has one too.", "Energies are from the Fermi level, and states are counted down to −17 eV. A shell may have gaps between its marks, so its centre is a mean and needn't be a level. Weight in a distant band can pull a mark far out, and the centre too.", "Densities of states are of both spins, and are converged to about 5%, except beside narrow peaks and in dips. Those at the Fermi level are averaged over about 0.1 eV, so beside a steep edge they take in its tail.", "The rest of the states lies in shells that aren't named, such as most elements' outer s, or in no orbital, as between the atoms. Most metals' empty p shells aren't projected on, so their neighbours' counts and shares take in part of that weight.", "These states are calculated without spin–orbit coupling, which would split Sn 5p."], "values": {"filled_shells": {"Sn 5s": {"electrons_per_atom": 1.5, "centre_eV": -7.27, "lower_mark_eV": -9.6, "upper_mark_eV": -3.0}, "Sn 5p": {"electrons_per_atom": 3.2, "centre_eV": -2.3, "lower_mark_eV": -5.8, "upper_mark_eV": -0.6}}, "states_at_the_fermi_level_per_eV_per_atom": 0.23, "mean_states_per_eV_per_atom_in_ranges_from_the_fermi_level": {"−1.5 to 0 eV": 0.35, "−0.3 to 0 eV": 0.24, "0 to 0.3 eV": 0.24, "0 to 1.5 eV": 0.25}, "shares_at_the_fermi_level_percent": {"Sn 5p": 74, "Sn 5s": 11, "the rest": 15}, "states_at_the_fermi_level_per_eV_per_atom_of_its_element": {"Sn 5s": 0.066, "Sn 5p": 0.43}}, "structure": {"cell": {"a": 4.955, "c": 31.44}, "sites": [["Na", "3a", 0, 0, 0], ["Li", "3a", 0, 0, 0.1024], ["Li", "3a", 0, 0, 0.3813], ["Li", "3a", 0, 0, 0.4686], ["Li", "3a", 0, 0, 0.5752], ["Li", "3a", 0, 0, 0.6584], ["Sn", "3a", 0, 0, 0.2018], ["Sn", "3a", 0, 0, 0.2908], ["Sn", "3a", 0, 0, 0.7462], ["Sn", "3a", 0, 0, 0.8378]], "relaxed_in": "r²SCAN", "starting_structure": "a calculated one from the Materials Project"}, "ground_state": {"method": "r²SCAN", "program": "our DFT code", "energy_above_hull_meV_per_atom": 98, "magnetic_order": "none"}, "notes_on_the_results": {"notes": ["Within 1.5 eV of the Fermi level the density of states, per eV and atom and averaged over about 0.1 eV, is highest (0.43) at −1.40 eV. Within 1.5 eV of the Fermi level it is lowest (0.16) at +0.70 eV."]}, "run_times": {"this_property": ["Our DFT code, r²SCAN single point with density of states (10 atoms, 8×8×8 k-mesh, 16×16×16 k-mesh for the density of states): 40 s on 16 vCPUs (AMD EPYC)."]}}